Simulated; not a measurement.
{"formula": "HfNb3Mo2", "space_group": "P4/mmm", "property": "electric field gradients and quadrupole couplings", "method": {"name": "r²SCAN", "program": "dft", "known_error": "In our tests on 74 crystals, 83 quadrupole couplings of various elements lay typically 10% from the measured ones, and within 25% four times in five, though small ones can be far off."}, "notes": ["The gradients are for atoms at rest. Vzz is the tensor's principal value of largest size. A coupling is the size of eQVzz/h, for the isotope's tabulated quadrupole moment Q (Stone, IAEA, INDC(NDS)-0833, 2021). A site's number counts its element's sites in the structure's order.", "Spin–orbit coupling is left out, which can move the gradients at and beside Hf. In our tests it moved some heavy elements' by next to nothing, and Bi's in Bi₂Se₃ by over half."], "caution": "Some of these results are doubtful; see the notes after them.", "structure": {"cell": {"a": 3.248, "c": 10.091}, "sites": [["Hf", "1a", 0, 0, 0], ["Nb", "1d", 0.5, 0.5, 0.5], ["Nb", "2h", 0.5, 0.5, 0.1898], ["Mo", "2g", 0, 0, 0.338]], "relaxed_in": "r²SCAN", "starting_structure": "a calculated one from the Alexandria database"}, "values": {"sites": {"Hf": {"Vzz_1e21_V_per_m2": -2.93, "asymmetry": 0.0, "isotope": "177Hf", "quadrupole_coupling_size_MHz": 239, "highest_NQR_line_MHz": 51.2}, "Nb1": {"Vzz_1e21_V_per_m2": -3.42, "asymmetry": 0.0, "Vzz_axis": "along c (towards a neighbouring Nb)", "isotope": "93Nb", "quadrupole_coupling_size_MHz": 26.5, "highest_NQR_line_MHz": 4.41}, "Nb2": {"Vzz_1e21_V_per_m2": 4.07, "asymmetry": 0.0, "Vzz_axis": "along c", "isotope": "93Nb", "quadrupole_coupling_size_MHz": 31.5, "highest_NQR_line_MHz": 5.24}, "Mo": {"Vzz_1e21_V_per_m2": null}}}, "ground_state": {"method": "r²SCAN", "program": "dft", "energy_above_hull_meV_per_atom": 42, "magnetic_order": "none"}, "notes_on_the_results": {"notes": ["In 10²¹ V/m², Vzz comes out as +0.09 (asymmetry 0.00) at Mo. That isn't given as a value, since it changes much with the k-points.", "At Nb2, a coarser mesh of k-points changes the gradient by 6%.", "By Löwdin's projections, Nb1's d orbitals hold 4.24 electrons, and dxy + dx²−y² − (dxz + dyz)/2 − dz² is −0.02, with z along the axis of Vzz; Nb2's d orbitals hold 4.34 electrons, and dxy + dx²−y² − (dxz + dyz)/2 − dz² is −0.01, with z along the axis of Vzz. These counts move charge from anions to cations, so they compare only between sites with like neighbours, and to about 0.03 electron. A positive imbalance makes Vzz more positive, but uneven p orbitals, which aren't counted, often outweigh it.", "At Hf, a coarser mesh of k-points may change the gradient by up to a quarter, or by 0.04 × 10²¹ V/m² where it is small."]}, "run_times": {"this_property": ["r²SCAN single point with electric field gradients (6 atoms, 3,888 k-points): 13 s on 16 vCPUs (AMD EPYC).", "r²SCAN single point with electric field gradients (6 atoms, 1,800 k-points): 24 s on 4 vCPUs (AMD EPYC).", "r²SCAN single point (6 atoms, 864 k-points): 16 s on 4 vCPUs (AMD EPYC).", "Together these used 6.1 vCPU-minutes."]}}